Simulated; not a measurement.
{"formula": "Li2YIn", "space_group": "Fm-3m", "property": "plasma frequency and Fermi velocity", "method": {"name": "r²SCAN", "program": "The DFT code and BoltzTraP2 26.3.1", "known_error": "In our tests on 28 metals, its plasma frequencies missed the measured ones by 13% in the median and were mostly too high, most of all in the magnets Fe and FeSn, at 1.7 and 2.6 times the measured."}, "notes": ["BoltzTraP2 interpolated the bands from 220 irreducible k-points. The sums over the Fermi surface are at 300 K, without spin–orbit coupling. The plasma frequency is Drude's, unscreened. All electrons are taken to have one mean free path λ, which isn't calculated. Correlations that make electrons heavier are left out."], "structure": {"cell": {"a": 6.841}, "sites": [["Li", "8c", 0.25, 0.25, 0.25], ["Y", "4a", 0, 0, 0], ["In", "4b", 0.5, 0.5, 0.5]], "relaxed_in": "r²SCAN", "starting_structure": "a calculated one from the Alexandria database"}, "values": {"plasma_frequency_eV": 2.06, "rms_fermi_velocity_1e5_m_per_s": 3.75, "resistivity_times_mean_free_path_1e-16_ohm_m2": 47.3}, "ground_state": {"method": "r²SCAN", "program": "dft", "energy_above_hull_meV_per_atom": 0, "magnetic_order": "none"}, "notes_on_the_results": {"notes": ["On their own k-mesh, these sums have 0.23 states per eV and atom at the Fermi level."]}, "run_times": {"this_property": ["r²SCAN single point with band energies, 5 runs (4 atoms, 8×8×8 k-mesh): from 3 s (bands at 104 k-points) to 10 s (bands at 320 k-points) on 4 vCPUs, summing to 27 s.", "BoltzTraP2, band interpolation and Boltzmann transport, 3 runs (4 atoms, 4 bands): from 3 s (220 irreducible k-points) to 4 s (104 irreducible k-points) on 4 vCPUs (AMD EPYC), summing to 11 s.", "Together these used 2.5 vCPU-minutes."]}}